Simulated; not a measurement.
{"formula": "Cs2CeYSe4", "space_group": "P-3m1", "property": "Bader charges", "method": {"name": "r²SCAN+rVV10, with Bader's analysis of the density", "program": "our DFT code", "known_error": "In our tests on over 100 crystals, our DFT code's and VASP's mean charges of an element differed by 0.01 e in the median, and by about 0.3 e at most, in perchlorates, where our DFT code's match a calculation with all the electrons."}, "notes": ["Sites are numbered by element in the order of the structure's list, and are given only where an element's atoms differ by 0.05 e or more.", "A Bader charge is not an oxidation state: in a salt it's usually smaller, and in an alloy it also counts how the atoms share the space.", "Our own script averages the atoms' charges, and gives any maximum of the density on a bond between two like atoms of a non-metal or metalloid to those atoms.", "The remaining notes are on the crystal's structure and ground state.", "r²SCAN leaves the 4f electron of trivalent Ce at the Fermi level, which can make an insulator a metal. A partly filled 4f shell has several states in r²SCAN, and a calculation can end in one that is up to 0.1 eV per atom above the lowest.", "Beside the open 4f shell of trivalent Ce, Eu or Yb, the gap in r²SCAN+rVV10 usually opens at the 4f levels, and was 4 to 8 times too narrow in our tests on five oxides.", "r²SCAN+rVV10 can choose the wrong magnetic order, or give one to a crystal that really has none."], "caution": "Some of these results are doubtful; see the notes after them.", "structure": {"cell": {"a": 4.305, "c": 16.622}, "sites": [["Cs", "2d", "1/3", "2/3", 0.2538], ["Ce", "1a", 0, 0, 0], ["Y", "1b", 0, 0, 0.5], ["Se", "2d", "1/3", "2/3", 0.5913], ["Se", "2d", "1/3", "2/3", 0.9013]], "relaxed_in": "r²SCAN+rVV10", "starting_structure": "a calculated one from the Open Quantum Materials Database"}, "values": {"mean_charges_e": null}, "ground_state": {"method": "r²SCAN+rVV10", "program": "our DFT code", "energy_above_hull_meV_per_atom": 5, "magnetic_order": "ferromagnetic", "kind_of_order_is_decided_in_this_method": false}, "notes_on_the_results": {"notes": ["A run for this analysis departs from the ground state's: the energy differs by over 25 meV per atom. So one of the two isn't converged, or they are in different states. For that reason its figures, which follow, don't count as the crystal's values.", "Bader charges, in e, as each element's mean: Cs +0.77, Ce +1.81, Y +1.99 and Se −1.33.", "Where an element's atoms differ, their charges by site are: Se1 −1.38 and Se2 −1.29.", "The atoms' regions have mean volumes, in Å³, of: Cs 37.7, Ce 21.2, Y 15.8 and Se 38.6.", "The remaining notes are on the crystal's structure and ground state.", "The magnetic order is undecided, since the states that were compared may fill their orbitals differently."]}, "run_times": {"this_property": ["Our DFT code, r²SCAN+rVV10 single point with Bader charges (8 atoms, 225 k-points, spin-polarised): 48 s on 16 vCPUs (Intel Xeon)."]}}